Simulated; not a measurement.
{"formula": "CrAu3", "space_group": "P6_3/mmc", "property": "relaxed structure and formation energy", "method": {"name": "r²SCAN", "program": "dft", "known_error": "On magnetic metals in our tests, it missed measured formation enthalpies by 0.08 eV per atom and volumes by 2% on average. Its competing phases and elements may have used any of our builds. Put on one zero, their energies agreed within 0.13 meV per atom in nine of ten, but about one magnetic run in fifty ended in another state."}, "notes": ["A learned potential took the relaxation's first steps, and DFT finished it. No distortion of lower symmetry was looked for, except any that an order of spins or orbitals brings, so the crystal may be unstable against one.", "The values with spin–orbit coupling rest on a further run, with no atom moved and the spins started along c. All the others leave it out.", "The hull is built from a list of measured and predicted phases of these elements, in the same method. Most of those were relaxed by a learned potential and then loosely by DFT, which in a few left the potential's cell as it was.", "In our tests the cohesive energies of 22 transition metals missed by 0.4 eV per atom on average, and a compound carries its elements' errors in proportion.", "The states at the Fermi level are averaged over about 0.1 eV.", "The formation energy is relative to antiferromagnetic bcc Cr and fcc Au.", "r²SCAN puts the magnetic metals Cr, Fe and Co too low in energy beside many of their compounds, so one that has been made can seem unstable, most of all where that element is among its competing phases. In our tests, the formation energies of CoSb, Co₂P, Zr₂Co, HfCo₂, FeGe, FeSi and Cr₃Si lay about 0.1 to 0.2 eV per atom above measured ones, but those of Pt's alloys with Cr or Fe (CrPt₃, FePt, FePt₃ and Fe₃Pt) lay about as far below.", "r²SCAN can give a metal moments that are too large, or that the real one lacks, and can choose the wrong order."], "values": {"formation_energy_eV_per_atom": -0.077, "energy_above_hull_meV_per_atom": 15, "cohesive_energy_eV_per_atom": 3.52, "band_gap_eV": 0.0, "states_at_fermi_level_per_eV_per_atom": 0.27, "unenhanced_sommerfeld_coefficient_mJ_per_K2_per_mol_of_atoms": 0.64, "density_g_per_cm3": 15.64, "volume_Å3_per_atom": 17.07, "magnetic_order": "antiferromagnetic", "kind_of_order_is_decided_in_this_method": true, "net_moment_μB_per_formula_unit": 0.0, "formation_energy_with_spin_orbit_eV_per_atom": -0.086, "band_gap_with_spin_orbit_eV": 0.0, "states_at_fermi_level_with_spin_orbit_per_eV_per_atom": 0.28, "dimensions_of_bonding": 3, "is_polar": false, "nearest_neighbours_Å": {"Au–Au": 2.85, "Cr–Au": 2.88}, "neighbours": {"Cr": "12 Au (6 at 2.88 and 6 at 2.89 Å) [anticuboctahedron]", "Au": "8 Au (2 at 2.85 and 6 at 2.91 Å) and 4 Cr (2 at 2.88 and 2 at 2.89 Å) [anticuboctahedron]"}, "lowest_mixture_of_other_formulas": [{"formula": "CrAu4", "space_group": "I4/m", "share_of_atoms": 0.833, "formation_energy_eV_per_atom": -0.08, "structure_is_from": "the Materials Project"}, {"formula": "CrAu", "space_group": "P4/mmm", "share_of_atoms": 0.167, "formation_energy_eV_per_atom": -0.147, "structure_is_by_analogy": true}], "energy_above_that_mixture_meV_per_atom": 15}, "structure": {"cell": {"a": 5.758, "c": 4.755}, "sites": [["Cr", "2c", "1/3", "2/3", 0.25], ["Au", "6h", 0.8314, 0.6628, 0.25]], "relaxed_in": "r²SCAN", "before_relaxation": {"source": "a calculated one from the Alexandria database", "space_group": "P6_3/mmc", "cell": {"a": 5.818, "c": 4.776}, "sites": [["Cr", "2c", "1/3", "2/3", 0.25], ["Au", "6h", 0.8313, 0.6626, 0.25]]}}, "notes_on_the_results": {"notes": ["Another structure of this formula, one from Alexandria in space group I4/mmm, lies 10 meV per atom below the crystal. That structure has a formation energy of −0.086 eV per atom and 17.1 Å³ per atom, and is listed with 8 atoms in its primitive cell. On its own mesh of k-points, that structure's gap is zero in r²SCAN.", "Its electrons could fill whole bands, but these overlap the next by at least 0.86 eV."]}, "run_times": {"relaxation_and_ground_state": ["The learned potential PET-OMat, first guess at the structure, which DFT may not use (8 atoms): 8 s on 4 vCPUs (AMD EPYC).", "r²SCAN single point, 5 runs (8 atoms, spin-polarised): from 5 s (80 k-points) to 17 s (392 k-points, light settings) on 4 vCPUs, summing to 55 s.", "r²SCAN single point, 6 runs (16 atoms, spin-polarised): from 8 s to 32 s (both of those: 196 k-points, light settings) on 16 vCPUs, summing to 1.9 min.", "r²SCAN relaxation, 2 runs (spin-polarised, 5 steps): 11 s (8 atoms, 392 k-points) and 21 s (16 atoms, 196 k-points) on 16 vCPUs (Intel Xeon).", "r²SCAN single point with band energies (16 atoms, 450 k-points, bands at 117 k-points, spin-polarised): 34 s on 16 vCPUs (Intel Xeon).", "r²SCAN single point with density of states (16 atoms, 75 k-points, 600-point k-mesh for the density of states, spin-polarised): 11 s on 16 vCPUs (AMD EPYC).", "r²SCAN+SOC single point with density of states (16 atoms, 75 k-points, 600-point k-mesh for the density of states): 3.1 min on 16 vCPUs (Intel Xeon).", "Together these used 1.7 vCPU-hours."]}}